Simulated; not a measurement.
{"formula": "GaTaO4", "space_group": "Pna2_1", "property": "band gap", "method": {"name": "HSE06, without phonons or spin–orbit coupling, but for the values that name the coupling", "program": "dft"}, "notes": ["HSE06's band edges were sought on its k-mesh, at points where the ground state's bands lie at or near their edges, and where its own levels pointed to a narrower gap. So a place that symmetry doesn't fix is usually taken from those bands, and is only rough.", "The change that spin–orbit coupling makes to the gap is from HSE06 made self-consistent with it.", "Coordinates of k are in the reciprocal axes of the conventional cell."], "caution": "The crystal's structure or ground state is in some doubt; see the notes after the results.", "structure": {"cell": {"a": 5.57, "b": 9.259, "c": 4.956}, "sites": [["Ga", "4a", 0.0677, 0.1208, 0], ["Ta", "4a", 0.0834, 0.6273, 0.0176], ["O", "4a", 0.1222, 0.2372, 0.3297], ["O", "4a", 0.1371, 0.5089, 0.675], ["O", "4a", 0.1389, 0.0131, 0.6716], ["O", "4a", 0.1463, 0.7412, 0.3314]], "relaxed_in": "r²SCAN", "starting_structure": "a calculated one from the Materials Project"}, "values": {"band_gap_eV": 4.9, "gap_type": "indirect", "valence_top_at": "Γ", "conduction_bottom_at": "near k = (0, 0.3, 0.44)", "least_direct_gap_eV": 5.0, "least_direct_gap_at": "near k = (0, 0, 0.4)", "band_gap_with_spin_orbit_eV": 4.85, "least_direct_gap_with_spin_orbit_eV": 4.96}, "measured": ["Measured on GaTaO4 (P2/c): band gap 4.61 eV (powder, diffuse reflectance)."], "ground_state": {"method": "r²SCAN", "program": "dft", "energy_above_hull_meV_per_atom": 32, "band_gap_eV": 3.78, "band_gap_with_spin_orbit_eV": 3.72, "magnetic_order": "none"}, "notes_on_the_results": {"notes": ["The remaining notes are on the crystal's structure and ground state.", "The crystal lies 32 meV per atom above another structure of this formula, one built by analogy with a form of InTaO₄, in space group P2/c."], "on_the_method": {"known_error": "In our tests on 35 oxides of early transition metals to which it gave over 4 eV, HSE06's gap was always wider than the measured one, mostly an edge of absorption, by 1.0 eV on average."}}, "run_times": {"this_property": ["HSE06 single point with band energies, 2 runs (24 atoms): 22 s (18 k-points, bands at 3 k-points) and 35 s (24 k-points, bands at 7 k-points) on 16 vCPUs (AMD EPYC).", "HSE06+SOC single point with band energies (24 atoms, 18 k-points, bands at 3 k-points): 93 s on 32 vCPUs (AMD EPYC).", "Together these used 65 vCPU-minutes."]}}